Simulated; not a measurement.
{"formula": "Mg3Rh2In2", "space_group": "R-3m", "property": "Bader charges", "method": {"name": "r²SCAN, with Bader's analysis of the density", "program": "our DFT code", "known_error": "In our tests on over 100 crystals, our DFT code's and VASP's mean charges of an element differed by 0.01 e in the median, and by about 0.3 e at most, in perchlorates, where our DFT code's match a calculation with all the electrons."}, "notes": ["Sites are numbered by element in the order of the structure's list, and are given only where an element's atoms differ by 0.05 e or more.", "A Bader charge is not an oxidation state: in a salt it's usually smaller, and in an alloy it also counts how the atoms share the space.", "Our own script averages the atoms' charges, and gives any maximum of the density on a bond between two like atoms of a non-metal or metalloid to those atoms.", "Electrons between the atoms, as in an electride, count as an atom's unless the density has a maximum there."], "values": {"mean_charges_e": {"Mg": 1.53, "Rh": -2.08, "In": -0.22}, "charges_of_unlike_sites_e": {"Mg1": 1.58, "Mg2": 1.51}, "mean_basin_volumes_Å3": {"Mg": 6.5, "Rh": 30.6, "In": 23.8}}, "structure": {"cell": {"a": 4.614, "c": 20.898}, "sites": [["Mg", "3a", 0, 0, 0], ["Mg", "6c", 0, 0, 0.1385], ["Rh", "6c", 0, 0, 0.2681], ["In", "6c", 0, 0, 0.4037]], "relaxed_in": "r²SCAN", "starting_structure": "a calculated one from the Open Quantum Materials Database"}, "ground_state": {"method": "r²SCAN", "program": "our DFT code", "energy_above_hull_meV_per_atom": 20, "magnetic_order": "none"}, "run_times": {"this_property": ["Our DFT code, r²SCAN single point with Bader charges (7 atoms, 864 k-points): 18 s on 4 vCPUs (AMD EPYC)."]}}